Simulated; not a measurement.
{"formula": "Mo2Fe", "space_group": "I4/mcm", "property": "plasma frequency and Fermi velocity", "method": {"name": "r²SCAN", "program": "The DFT code and BoltzTraP2 26.3.1", "known_error": "In our tests on 28 metals, its plasma frequencies missed the measured ones by 13% in the median and were mostly too high, most of all in the magnets Fe and FeSn, at 1.7 and 2.6 times the measured."}, "notes": ["BoltzTraP2 interpolated the bands from 1950 irreducible k-points. The sums over the Fermi surface are at 300 K, without spin–orbit coupling. The plasma frequency is Drude's, unscreened. All electrons are taken to have one mean free path λ, which isn't calculated. Correlations that make electrons heavier are left out.", "These are the figures of the magnetic order that is given, and can change much with that order.", "The remaining notes are on the crystal's structure and ground state.", "r²SCAN puts the magnetic metals Cr, Fe and Co too low in energy beside many of their compounds, so one that has been made can seem unstable, most of all where that element is among its competing phases.", "r²SCAN can give a metal moments that are too large, or that the real one lacks, and can choose the wrong order."], "caution": "The crystal's structure or ground state is in some doubt; see the notes after the results.", "structure": {"cell": {"a": 5.898, "c": 4.866}, "sites": [["Mo", "8h", 0.1573, 0.6573, 0], ["Fe", "4a", 0, 0, 0.25]], "relaxed_in": "r²SCAN", "starting_structure": "a calculated one from the Alexandria database"}, "values": {"plasma_frequency_eV": 3.06, "rms_fermi_velocity_1e5_m_per_s": 2.13, "resistivity_times_mean_free_path_1e-16_ohm_m2": 12.3, "lowest_plasma_frequency_eV": 2.95, "highest_plasma_frequency_eV": 3.11, "resistivity_times_mean_free_path_along_best_axis_1e-16_ohm_m2": 12.2, "resistivity_times_mean_free_path_along_worst_axis_1e-16_ohm_m2": 12.4}, "ground_state": {"method": "r²SCAN", "program": "dft", "energy_above_hull_meV_per_atom": 265, "magnetic_order": "antiferromagnetic"}, "notes_on_the_results": {"notes": ["The plasma frequency is 3.11 eV in the ab plane and 2.95 along c, with a root mean square of 3.06. On their own k-mesh, these sums have 1.12 states per eV and atom at the Fermi level.", "The resistivity times λ is 12.2 × 10⁻¹⁶ Ω m² in the ab plane and 12.4 along c, with a harmonic mean of 12.3.", "The remaining notes are on the crystal's structure and ground state.", "Another structure of this formula, one built by analogy with a form of Mo₂Ru, in space group P4_2/mnm, lies 170 meV per atom below the crystal."]}, "run_times": {"this_property": ["r²SCAN single point with band energies, 14 runs (12 atoms, 500 k-points, spin-polarised): from 18 s (bands at 294 k-points) to 72 s (bands at 320 k-points) on 16 vCPUs, summing to 8.8 min.", "BoltzTraP2, band interpolation and Boltzmann transport, 5 runs (12 atoms): from 5 s (20 bands, 125 irreducible k-points) to 31 s (22 bands, 1,950 irreducible k-points) on 4 vCPUs (AMD EPYC), summing to 59 s.", "Together these used 2.4 vCPU-hours."]}}